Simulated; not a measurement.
{"formula": "MnAl6", "space_group": "Cmcm", "property": "surface energy and work function", "of": {"face": "(1 1 1)", "termination": "Al, with Al at 0.13 Å and Al at 0.33 Å beneath it as cut"}, "method": {"name": "r²SCAN on a slab", "program": "dft", "known_error": "In our r²SCAN tests on four faces of Fe and Ni, work functions were 0.25 to 1.0 eV too low, and Fe's mean surface energy matched measurement; other magnets' are untested."}, "notes": ["The slab was started in the crystal's magnetic order, and no other was tried at the face.", "The surface stress is rough: in our test on one face of a metal, it went from 0.8 to 1.9 N/m with the mesh and the thickness.", "The moments are sizes, for each element's outermost atoms, however deep those lie. Each is within a sphere whose radius is about 0.4 of its atom's shortest bond, so a change in that bond at the face changes the value by that alone.", "The cut breaks 32.1 Al–Al (2.54 to 2.96 Å) and 8.0 Mn–Al (2.51 to 2.58 Å) bonds per nm², for the two new faces together.", "The slab is bare and stoichiometric. A learned potential (PET-OMat) chose its cut and starting positions, from which r²SCAN relaxed it. A reconstruction may have been missed, and no other thickness was tried.", "The remaining notes are on the crystal's structure and ground state.", "r²SCAN can give a metal moments that are too large, or that the real one lacks, and can choose the wrong order."], "values": {"surface_energy_J_per_m2": 1.19, "work_function_eV": 4.28, "tensile_surface_stress_averaged_over_directions_N_per_m": 0.9, "outer_atoms_move_out_from_slab_middle_A": {"Al": -0.1}, "moment_within_spheres_of_topmost_atoms_μB": {"Mn": 2.77}, "their_moment_within_spheres_in_the_crystal_μB": {"Mn": 1.63}}, "structure": {"cell": {"a": 7.502, "b": 6.427, "c": 8.815}, "sites": [["Mn", "4c", 0, 0.0382, 0.25], ["Al", "8e", 0.1748, 0, 0], ["Al", "8f", 0, 0.3581, 0.1001], ["Al", "8g", 0.1835, 0.7111, 0.25]], "relaxed_in": "r²SCAN", "starting_structure": "a calculated one from the Materials Project", "slab": {"atoms": 42, "thickness_A": 12.8, "surface_cell": {"a": 4.94, "b": 10.1, "gamma": 85.7}}}, "ground_state": {"method": "r²SCAN", "program": "dft", "energy_above_hull_meV_per_atom": 16, "magnetic_order": "antiferromagnetic"}, "run_times": {"this_property": ["The learned potential PET-OMat, first guess at the structure, which DFT may not use (14 atoms): 8 s on 4 vCPUs (Intel Xeon).", "The learned potential PET-OMat, screening and relaxations of candidate slabs, 3 runs (at most 96 atoms): from 59 s (1 face) to 2.4 min (12 faces) on 16 vCPUs, summing to 4.5 min.", "r²SCAN relaxation in a fixed cell, 6 runs (spin-polarised, cell with vacuum): from 3.3 min (28 atoms, 64 k-points, 4 steps) to 15 min (56 atoms, 32 k-points, 7 steps) on 16 vCPUs (AMD EPYC), summing to 63 min.", "r²SCAN single point, 10 runs (spin-polarised): from 36 s (14 atoms, 968 k-points) to 20 min (56 atoms, 66 k-points, cell with vacuum) on 16 vCPUs, summing to 55 min.", "Together these used 33 vCPU-hours.", "These runs were for 6 cuts of its faces together."]}}